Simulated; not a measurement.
{"material": "rutile TiO₂ with 1 Hf for Ti in 8 formula units, as a (110) film at 0% biaxial strain", "wanted": "its permittivity, soft modes and gap, as a capacitor's dielectric", "series": ["rutile TiO₂ with 1 M for Ti in 8 formula units, as a (110) film at 0% biaxial strain: M changes", "rutile TiO₂ with 1 Hf for Ti in 8 formula units, as a (110) film under biaxial strain: the strain changes", "rutile TiO₂ with 1 Hf for Ti in 8 formula units, as a (hkl) film at 0% biaxial strain: the film's plane changes"], "method": "Plane-wave PAW DFT in VASP 6.6.1 (a patched build, r10), at 0 K and without spin, in a neutral periodic cell, Ti₇HfO₁₆. It has a cutoff of 600 eV, mostly the GW potentials, a correction for Pulay stress, and 16 k-points, moved a quarter of a step off Γ. The learned potential PET-MAD searched for distortions from 33 shaken starts, and PBEsol relaxed its lowest minimum. Each functional relaxed the atoms and the lattice itself, and went on downhill wherever a vibration at Γ was unstable, alone or with a strain, whose stiffness was taken from the learned potential. So only distortions with this cell's period were tried. The film is a bulk cell with no surfaces, which can stretch and shear out of its plane. Its strain is counted from the stress-free cell's lattice in the same functional, with the shear that its dopants' order gives it, and is positive in tension. Force constants are by central differences: along all 69 directions in PBEsol, and along the soft and polar ones (11 in r²SCAN+rVV10 and 14 in the LDA) in the others, with PBEsol's between the rest. Optical permittivities and Born charges are by perturbation theory, which VASP doesn't have for meta-GGAs. So each permittivity that is labelled r²SCAN+rVV10 has that functional's structure and forces, but PBEsol's optical part and Born charges on that structure. For fields of 1 MV/cm, the atoms are relaxed at fixed strain under the field's forces on their zero-field Born charges, with the symmetry that the field leaves. Gaps are on a finer mesh through Γ. A hybrid's is for the r²SCAN+rVV10 structure, as PBEsol's gap there plus the hybrid's change from it on a coarse mesh. The dielectric-dependent hybrid is PBE0 with its share of exact exchange set to 1 over PBEsol's mean optical permittivity there.", "definitions": "Permittivities are relative and at fixed strain, for one domain with classical ions at 0 K, and have no part from moving walls, hopping defects or carriers. a, b and c are the conventional axes of the ideal rutile structure, as this cell deforms them. Where it shears them, values along a, b and c are along the three perpendicular directions that lie nearest to them. A mean is a third of the trace. A numerical range is for every force constant being 0.1 eV/Å² stiffer or softer, and a permittivity is given as over a value where a direction that carries a dipole is too flat to resolve. The permittivity between two fields is the change in electric displacement over the change in field, each applied to the relaxed cell. An axis's soft mode is the lowest transverse vibration that gives at least a tenth of the ions' permittivity along it, or else the one that gives most. Where several give about a tenth, a slight change in the forces can change which that is. Even with no strain, a film's plane can split equal vibrations, and so their share. A negative frequency is an imaginary one. A polar distortion is one that allows a polarisation which the ions on their ideal sites wouldn't, and may be only a dopant's off-centring. Shifts are from the nearest ideal sites, less the anions' mean shift. Their polarisation has no part from the electrons, and includes that of the atoms that move around a dopant or vacancy, which isn't ferroelectricity. Space groups hold within 0.012 Å, and coordinations are Hoppe's effective ones. A cell's framework is the bonds of the cations on Ti's sites, up to 1.3 times each one's mean length. The cell counts as its phase while it keeps most of the ideal framework's bonds, gains few others, and keeps roughly its shape, so it may be tilted, distorted, or rebuilt around a dopant.", "known_errors": ["Against measurements, where the first method is judged by marks that were set beforehand. In these checks alone, a cell with any polar distortion counts as having a 1/ε of 0, since none of the measured crystals is ferroelectric.", "1/ε of rutile, anatase, SnO₂ and GeO₂ at room temperature, in r²SCAN+rVV10, PBEsol and the LDA: 7 values are off by a mean 27%, 31% and 21%, or with signs −23%, −31% and −19% (mark 20%). That misses.", "1/ε of rutile, titanates and BaZrO₃ under 50 K, in r²SCAN+rVV10, PBEsol and the LDA: 6 values are off by a mean 32%, 49% and 31%, or with signs −27%, −49% and −2.7% (mark 20%). That misses.", "1/ε between undoped oxides or their axes, in r²SCAN+rVV10, PBEsol and the LDA: 20 changes are off by 23%, 24% and 26% of their mean size (mark 50%); the sign is right in 20, 20 and 20 of 20 (mark 80%). That passes. Scored again afterwards, with each polar cell's own permittivity: 20 changes are off by 24%, 26% and 26% of their mean size; the sign is right in 20, 19 and 20 of 20.", "1/ε with doping or alloying, in rutile, perovskites and MgO, where Al in rutile has only a sign, in r²SCAN+rVV10, PBEsol and the LDA: 7 changes are off by 132%, 122% and 136% of their mean size (mark 50%); the sign is right in 8, 5 and 7 of 10 (mark 80%). That misses. Scored again afterwards, with each polar cell's own permittivity: 7 changes are off by 62%, 72% and 63% of their mean size; the sign is right in 8, 6 and 7 of 10.", "Anatase's soft mode under strain, with no measurement on strained rutile, in r²SCAN+rVV10, PBEsol and the LDA: 3 changes are off by 113%, 121% and 62% of their mean size (mark 50%); the sign is right in 3, 3 and 3 of 3 (mark 100%). That misses.", "SrTiO₃'s permittivity between ±1 MV/cm at room temperature, from a fit that is probably extrapolated, and which of two directions in rutile a field lowers more, in r²SCAN+rVV10, PBEsol and the LDA: 1 value is off by 39%, 54% and 17%, or with signs 39%, 54% and 17% (mark 30%); the sign is right in 1, 1 and 1 of 1 (mark 100%). That misses.", "Undoped oxides' soft modes at room temperature, in r²SCAN+rVV10, PBEsol and the LDA: 11 values are off by a mean 17%, 27% and 15%, or with signs −14%, −27% and −9% (mark 15%). That misses.", "Lattice constants from rutile to RuO₂, IrO₂ and SnO₂, in r²SCAN+rVV10, PBEsol and the LDA: 6 changes are off by 10%, 17% and 16% of their mean size (mark 20%); the sign is right in 6, 6 and 6 of 6 (mark 100%). That passes.", "Undoped oxides' lattice constants at room temperature, in r²SCAN+rVV10, PBEsol and the LDA: 12 values are off by a mean 0.2%, 0.3% and 1.2%, or with signs −0.2%, −0.3% and −1.2% (mark 0.5%). That passes.", "Undoped oxides' optical permittivity, which for the first method is PBEsol's on its structure, in r²SCAN+rVV10, PBEsol and the LDA: 7 values are off by a mean 15%, 16% and 15%, or with signs 15%, 16% and 15% (mark 10%). That misses.", "Undoped oxides' gaps, mostly optical ones, in HSE06, the dielectric-dependent hybrid, r²SCAN+rVV10, PBEsol and the LDA: 18 values are off by a mean 8%, 6%, 29%, 42% and 40%, or with signs −2.6%, 3.0%, −29%, −42% and −40% (mark 10%); 11 changes are off by 38%, 20%, 38%, 48% and 43% of their mean size (mark 50%); the sign is right in 10, 11, 10, 9 and 10 of 11 (mark 80%). That passes.", "Undoped rutile TiO₂ is much too soft here. Its permittivity in r²SCAN+rVV10 is about 270 along a and 440 along c, against a measured 90 and 167 at room temperature, and 115 and 251 at 4 K (Samara and Peercy). So it probably turns polar too readily with strain or dopants. In PBEsol even the stress-free crystal distorts, by its vibration at (½, ½, ¼), which the real one doesn't.", "A ferroelectric cell's permittivity is that of one frozen domain. So a dopant or strain that makes it more polar can lower it here, and yet raise it at room temperature, by bringing the Curie point nearer. No such permittivity has a check against measurements.", "A finer k-mesh moved a soft mode's force constant by up to 0.1 eV/Å² in rutile, anatase and SrTiO₃, which is about 3% of a permittivity of 100, and 30% of one of 1,000. Equivalent axes can differ by as much. Four cases were repeated whole on finer meshes, which moved their gaps by under 1%.", "In the first 63 repeats in Quantum ESPRESSO, with other potentials, PBEsol's 1/ε differed by a median 3%. Soft crystals differed more: KTaO₃'s permittivity was about 330 here and 2,500 there, and BaO's 109 and 75.", "A doped cell is one arrangement, and not an average over them. So the arrangement, and the cell's shape, can decide the sign of a change, and of a trend with the share.", "The learned potential slightly favours polar forms. Of the first 135 cells that were searched again from another seed, two ended lower, by 1 and 4 meV per formula unit. "], "static_permittivity_normal_to_the_film": {"r²SCAN+rVV10": 181, "PBEsol": 242, "LDA": 139}, "static_permittivity_along_a_b_c": {"r²SCAN+rVV10": [176, 176, 246], "PBEsol": [206, 206, 319], "LDA": [168, 168, 223]}, "mean_static_permittivity": {"r²SCAN+rVV10": 199, "PBEsol": 244, "LDA": 186}, "principal_static_permittivities": {"r²SCAN+rVV10": [157, 181, 259], "PBEsol": [152, 242, 338], "LDA": [139, 166, 253]}, "optical_permittivity_along_a_b_c": {"PBEsol on the r²SCAN+rVV10 structure": [6.8, 6.8, 8.11], "PBEsol": [6.69, 6.69, 8.05], "LDA": [6.9, 6.9, 8.19]}, "normal to the film": {"static_permittivity's_numerical_range": {"r²SCAN+rVV10": [169, 196], "PBEsol": [215, 284], "LDA": [133, 146]}, "permittivity_between_fields_of_±1_MV_per_cm": {"r²SCAN+rVV10": 140, "PBEsol": 155, "LDA": 124}, "polarisation_gained_in_each_field_uC_per_cm2": {"r²SCAN+rVV10": [12.35, 12.35], "PBEsol": [13.67, 13.67], "LDA": [10.93, 10.93]}, "energy_stored_in_each_field_J_per_cm3": {"r²SCAN+rVV10": [5.45, 5.45], "PBEsol": [5.76, 5.76], "LDA": [5.17, 5.17]}}, "soft_mode_along_a_b_c_per_cm": {"r²SCAN+rVV10": [52, 52, 77], "PBEsol": [43, 43, 68], "LDA": [50, 50, 84]}, "its_share_of_the_ions'_permittivity": {"r²SCAN+rVV10": [0.28, 0.28, 0.56], "PBEsol": [0.2, 0.2, 0.62], "LDA": [0.34, 0.34, 0.46]}, "the_cell's_lowest_and_highest_optical_vibration_per_cm": {"PBEsol": [43, 807]}, "gap_eV": {"r²SCAN+rVV10": 2.34, "PBEsol": 1.99, "LDA": 1.94, "HSE06": 3.54, "dielectric-dependent hybrid": 3.23}, "dielectric-dependent_hybrid's_share_of_exact_exchange": 0.138, "space_group": {"r²SCAN+rVV10": "C2/m", "PBEsol": "C2/m", "LDA": "C2/m"}, "a_b_c_A": {"r²SCAN+rVV10": [4.621, 4.621, 2.987], "PBEsol": [4.631, 4.631, 2.977], "LDA": [4.587, 4.587, 2.955]}, "angles_deg": {"r²SCAN+rVV10": [90.0, 90.0, 90.5], "PBEsol": [90.0, 90.0, 90.7], "LDA": [90.0, 90.0, 90.4]}, "volume_per_formula_unit_A3": {"r²SCAN+rVV10": 31.88, "PBEsol": 31.92, "LDA": 31.09}, "mean_polar_shift_of_Ti_along_a_b_c_A": {"r²SCAN+rVV10": [0.0, 0.0, 0.0], "PBEsol": [0.0, 0.0, 0.0], "LDA": [0.0, 0.0, 0.0]}, "as_a_film": {"normal_along_a_b_c": [0.71, 0.71, 0.0], "mean_stress_in_the_plane_GPa": {"r²SCAN+rVV10": 0.0, "PBEsol": 0.0, "LDA": 0.0}, "energy_over_the_stress-free_cell_meV_per_formula_unit": {"r²SCAN+rVV10": 0.0, "PBEsol": 0.0, "LDA": 0.0}}, "what_explains_them_in_r²SCAN+rVV10": {"by_element": {"Ti": {"mean_bond_A": 1.954, "shortest_bond_A": 1.88, "coordination": 5.8, "largest_shift_A": 0.14, "mean_PBEsol_born_charge_along_a_b_c_e": [6.01, 6.01, 7.38]}, "Hf": {"mean_bond_A": 2.057, "shortest_bond_A": 2.049, "coordination": 6.0, "largest_shift_A": 0.0, "mean_PBEsol_born_charge_along_a_b_c_e": [5.88, 5.88, 7.05]}, "O": {"largest_shift_A": 0.11, "mean_PBEsol_born_charge_along_a_b_c_e": [-3.0, -3.0, -3.67]}}, "framework's_bonds": {"ideal": 48, "lost": 0, "new": 0}, "valence_edge": {"over_the_mean_potential_at_the_oxygen_cores_eV": 122.71, "elements'_shares": {"O": 0.98}}, "conduction_edge": {"over_the_mean_potential_at_the_oxygen_cores_eV": 125.05, "elements'_shares": {"Ti": 0.95}}}, "changes": {"from": "rutile TiO₂ with 1 Hf for Ti in 8 formula units, stress-free", "1000 over the mean static permittivity": {"r²SCAN+rVV10": 0.0, "PBEsol": 0.0, "LDA": 0.1, "methods_agree_on_the_sign": "too close to tell"}, "the gap, in eV": {"r²SCAN+rVV10": 0.0, "PBEsol": 0.0, "LDA": 0.0, "HSE06": 0.0, "dielectric-dependent hybrid": 0.0, "methods_agree_on_the_sign": "too close to tell"}}, "second_code": {"method": "PBEsol in Quantum ESPRESSO 7.5, with PseudoDojo's norm-conserving potentials at 100 Ry, on VASP's PBEsol structure and k-points. It has its own optical permittivity, Born charges and forces, with the ions free only along VASP's responses to fields. A negative inverse means that this structure is unstable there.", "1000_over_each_principal_static_permittivity": {"VASP": [3.0, 4.1, 6.6], "Quantum ESPRESSO": [3.2, 4.6, 6.9]}, "mean_optical_permittivity": {"VASP": 7.15, "Quantum ESPRESSO": 7.04}, "its_pressure_less_VASP's_GPa": -0.9}, "r²SCAN+rVV10_structure": {"cell_A": [[4.599, 4.599, 0.0], [4.642, -4.642, 0.0], [-4.62, 0.021, -5.973]], "fractional_positions": {"Ti": "0.3791 0.8596 0.7582; 0.8709 0.3904 0.7418; 0.2510 0.2413 0.5020; 0.6250 0.1250 0.2500; 0.9990 0.0087 0.9980; 0.7511 0.7666 0.5022; 0.4989 0.4834 0.9978", "Hf": "0.1250 0.6250 0.2500", "O": "0.3737 0.1783 0.7474; 0.3738 0.5681 0.7476; 0.0579 0.7581 0.5173; 0.4593 0.7581 0.5173; 0.1248 0.3127 0.2496; 0.1252 0.9373 0.2504; 0.1921 0.4919 0.9827; 0.8763 0.0717 0.7526; 0.8762 0.6819 0.7524; 0.5531 0.2489 0.4963; 0.9432 0.2489 0.4963; 0.6246 0.4306 0.2492; 0.3068 0.0011 0.0037; 0.6969 0.0011 0.0037; 0.6254 0.8194 0.2508; 0.7907 0.4919 0.9827"}}, "notes_on_the_results": {"doubts": ["The dopants have one of several orientations to the film, the same at every strain. In the stress-free cell, PBEsol's permittivity is 243 normal to this plane, and 169 to 243 over the planes that are equivalent without dopants or distortions."]}, "run_times": ["a search with the learned potential PET-MAD, 2 runs (24 atoms): 98 to 123 s each on 16 vCPUs (AMD EPYC, Intel Xeon).", "PBEsol permittivity and Born charges by perturbation theory in Quantum ESPRESSO (24 atoms): 2,439 s on 16 vCPUs (AMD EPYC).", "PBEsol forces on displaced atoms in Quantum ESPRESSO, 3 runs (24 atoms): 547 to 670 s each on 16 vCPUs (AMD EPYC)."]}